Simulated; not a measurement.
{"formula": "Sc2CrF8", "space_group": "C2/m", "property": "surface energy and band edges", "of": {"face": "(2 2 1)", "terminations": ["F (out of CrF2), with 2 F at 0.33 Å, Sc (out of ScF) at 0.46 Å and ScF at 1.73 Å beneath it as cut", "F (out of ScF), with CrF (out of CrF2) at 0.47 Å and 2 F at 0.79 Å beneath it as cut"]}, "method": {"name": "r²SCAN+U (U = 1 eV on Cr) on a slab, with HSE06 for the band edges that are marked so", "program": "dft", "known_error": "Magnets with a gap are untested, and on ten faces of other crystals ionisation energies were on average 0.8 eV too low in r²SCAN and 0.4 eV off in HSE06, and up to 1.7 and 1.1 too low. No slab in those tests had a U."}, "notes": ["The slab was started in the crystal's magnetic order, and no other was tried at the face.", "The moments are sizes, for each element's outermost atoms, however deep those lie. Each is within a sphere whose radius is about 0.4 of its atom's shortest bond, so a change in that bond at the face changes the value by that alone.", "The cut isn't flat, but goes round some atoms.", "The cut breaks 6.2 Cr–F (1.93 to 2.20 Å) and 6.2 Sc–F (2.09 to 2.14 Å) bonds per nm², for the two new faces together.", "The slab's two sides differ, so its energy and stress are their means, and any pair of numbers is in the order of the terminations.", "The slab is bare and stoichiometric. A learned potential (PET-OMat) chose its cut and starting positions, from which r²SCAN+U relaxed it, with its middle held. A reconstruction may have been missed.", "The remaining notes are on the crystal's structure and ground state.", "In our tests on five chlorides and bromides, the gap in r²SCAN with a U was up to 1.5 eV too narrow. We have tested no fluoride, whose gap may be several eV too narrow.", "r²SCAN+U can choose the wrong magnetic order, or give one to a crystal that really has none."], "caution": "Some of these results are doubtful; see the notes after them.", "structure": {"cell": {"a": 8.572, "b": 6.481, "c": 5.165, "beta": 102.71}, "sites": [["Sc", "4i", 0.3191, 0, 0.5637], ["Cr", "2a", 0, 0, 0], ["F", "4i", 0.1684, 0, 0.8057], ["F", "4i", 0.4399, 0, 0.2612], ["F", "8j", 0.1478, 0.1926, 0.3108]], "relaxed_in": "r²SCAN+U (U = 1 eV on Cr)", "starting_structure": "a calculated one from the Alexandria database", "slab": {"atoms": 88, "thickness_A": 17.3, "surface_cell": {"a": 5.37, "b": 12.2, "gamma": 80.1}}}, "values": {"mean_surface_energy_J_per_m2": 0.45, "ionisation_energy_eV": [5.37, 4.84], "electron_affinity_eV": [3.47, 2.95], "ionisation_energy_hse06_eV": [6.36, 5.77], "electron_affinity_hse06_eV": [2.6, 2.01], "mean_tensile_surface_stress_averaged_over_directions_N_per_m": 0.5, "outer_atoms_move_out_from_slab_middle_A": [{"F": -0.05}, {"F": -0.62}], "moment_within_spheres_of_topmost_atoms_μB": [{"Cr": 3.04}, {"Cr": 3.03}], "their_moment_within_spheres_in_the_crystal_μB": [{"Cr": 3.08}, {"Cr": 3.08}]}, "ground_state": {"method": "r²SCAN+U", "program": "dft", "energy_above_hull_meV_per_atom": 37, "magnetic_order": "ferromagnetic", "kind_of_order_is_decided_in_this_method": false}, "notes_on_the_results": {"notes": ["Relaxing moves F atoms by up to 1.6 Å, so the values are of a face that has rearranged, and may no longer end as it was cut.", "In HSE06 the crystal and the slab may have their open shells in different states, so its band edges are less sure.", "The surface stress isn't converged with thickness: a thinner slab gives 0.8 N/m.", "In the slab's middle, the orbitals that have a U started from the crystal's own filling. Near its faces they went on from a thinner slab's, which had started from that too. The free atoms were slightly shaken. Some or all of the outer Cr ions ended in another filling than the crystal's. The outer ions' other fillings weren't searched, and one may lie lower.", "The remaining notes are on the crystal's structure and ground state.", "The lowest calculated mixture of competing phases rests on the fitted energy of Cr, with which that metal's compounds are usually off by 0.1 eV for each of its atoms, and seldom by over 0.3. Alloys and other metal-rich compounds of Cr are left out in r²SCAN+U, and one of them might lower the mixture.", "The magnetic order is undecided, since the lowest states are too close to rank with confidence.", "The gap depends on the order: in r²SCAN+U and on the same k-points, another state, with opposed spins and no net moment, has a gap that is 0.26 eV wider."]}, "run_times": {"this_property": ["The learned potential PET-OMat, first guess at the structure, which DFT may not use (11 atoms): 10 s on 4 vCPUs (AMD EPYC).", "The learned potential PET-OMat, screening and relaxations of candidate slabs, 3 runs (at most 96 atoms): from 56 s (1 face) to 5.2 min (14 faces) on 16 vCPUs, summing to 7.6 min.", "r²SCAN+U relaxation in a fixed cell, 9 runs (spin-polarised): from 16 s (11 atoms, 96 k-points, 5 steps) to 2.4 min (55 atoms, 6 k-points, cell with vacuum, 6 steps) on 16 vCPUs, summing to 9.3 min.", "r²SCAN+U single point, 3 runs (11 atoms, 96 k-points, spin-polarised): 22 to 23 s each on 4 vCPUs (Intel Xeon), summing to 67 s.", "r²SCAN+U single point, 10 runs (spin-polarised, cell with vacuum): from 20 s (44 atoms, 6 k-points) to 2.0 min (88 atoms, 8 k-points) on 16 vCPUs, summing to 7.2 min.", "r²SCAN+U single point with band energies, 3 runs (spin-polarised, cell with vacuum): from 1.9 min (66 atoms, 12 k-points, bands at 29 k-points) to 2.6 min (88 atoms, 8 k-points, bands at 22 k-points) on 16 vCPUs (AMD EPYC), summing to 6.7 min.", "r²SCAN+U single point with band energies (11 atoms, 50 k-points, bands at 1 k-point, spin-polarised): 12 s on 4 vCPUs (Intel Xeon).", "HSE06 single point with band energies (11 atoms, 50 k-points, bands at 5 k-points, spin-polarised): 13 s on 16 vCPUs (AMD EPYC).", "HSE06 single point, 3 runs (spin-polarised, cell with vacuum): from 15 min (55 atoms, 3 k-points) to 33 min (44 atoms, 6 k-points) on 16 vCPUs, summing to 73 min.", "Together these used 28 vCPU-hours.", "These runs were for 3 cuts of its faces together."]}}